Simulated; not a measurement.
{"formula": "Na2Li2NiTeO6", "space_group": "C2", "property": "relaxed structure and formation energy", "method": {"name": "r²SCAN+U (U = 2.4 eV on Ni)", "program": "dft", "known_error": "On oxides and halides with a U in our tests, it missed measured formation enthalpies by 0.03 eV per atom and volumes by 1% on average. Its competing phases and elements may have used any of our builds. Put on one zero, their energies agreed within 0.13 meV per atom in nine of ten, but about one magnetic run in fifty ended in another state."}, "notes": ["A learned potential took the relaxation's first steps, and DFT finished it. No distortion of lower symmetry was looked for, except any that an order of spins or orbitals brings, so the crystal may be unstable against one.", "The values with spin–orbit coupling rest on a further run, with no atom moved and the spins started along c. All the others leave it out.", "The hull is built from a list of measured and predicted phases of these elements, in the same method. Most of those were relaxed by a learned potential and then loosely by DFT, which in a few left the potential's cell as it was.", "The energies of the metals with a U, and of O₂, F₂ and Cl₂, each have a shift that is fitted to measured formation enthalpies.", "A label such as Na1 counts that element's sites, in the structure's order.", "Our list of phases has no other structure of this formula, so none was compared.", "Its gap is called direct or indirect in the zone of the magnetic cell, which is twice as large as the crystal's primitive cell and folds its bands.", "In our tests on oxides of divalent Mn or Ni, the gap in r²SCAN with a U was mostly too narrow, by up to 1.8 eV.", "r²SCAN+U can choose the wrong magnetic order, or give one to a crystal that really has none."], "values": {"formation_energy_eV_per_atom": -1.77, "energy_above_hull_meV_per_atom": 30, "band_gap_eV": 3.17, "gap_is_direct": false, "least_direct_gap_eV": 3.23, "density_g_per_cm3": 4.55, "volume_Å3_per_atom": 10.41, "magnetic_order": "antiferromagnetic", "kind_of_order_is_decided_in_this_method": true, "net_moment_μB_per_formula_unit": 0.0, "formation_energy_with_spin_orbit_eV_per_atom": -1.765, "band_gap_with_spin_orbit_eV": 3.17, "dimensions_of_bonding": 3, "is_polar": true, "nearest_neighbours_Å": {"Te–O": 1.94, "Li–O": 1.98, "Ni–O": 2.07, "Na–O": 2.26}, "neighbours": {"Na1 and Na2": "6 O at 2.26 to 2.37 Å [NaO₆ octahedron, angles 75 to 100°]", "Li1": "6 O (2 at 2.05, 2 at 2.18 and 2 at 2.56 Å) [LiO₆ octahedron, uneven bonds, angles 80 to 101°]", "Li2": "6 O (2 at 1.98, 2 at 2.34 and 2 at 2.46 Å, the nearest two 101° apart) [LiO₆ octahedron, uneven bonds, angles 78 to 101°]", "Ni": "6 O (2 at 2.07, 2 at 2.13 and 2 at 2.17 Å) [NiO₆ octahedron, angles 77 to 96°]", "Te": "6 O (2 at 1.94 and 4 at 1.95 Å) [TeO₆ octahedron, angles 85 to 97°]", "O1, O2 and O3": "1 Te at 1.94 to 1.95 Å, 2 Li (1 at 1.98 to 2.18 and 1 at 2.34 to 2.56 Å), 1 Ni at 2.07 to 2.17 Å and 2 Na at 2.26 to 2.37 Å"}, "shortest_distances_of_other_pairs_Å": {"Na–Li": 3.0, "Na–Na": 3.01, "Li–Ni": 3.01, "Li–Li": 3.05, "Na–Ni": 3.07}, "lowest_mixture_of_other_formulas": [{"formula": "Li4NiTeO6", "space_group": "C2", "share_of_atoms": 0.5, "formation_energy_eV_per_atom": -1.888, "structure_is_from": "OQMD"}, {"formula": "Na4NiTeO6", "space_group": "P-1", "share_of_atoms": 0.5, "formation_energy_eV_per_atom": -1.713}], "energy_above_that_mixture_meV_per_atom": 30}, "structure": {"cell": {"a": 5.369, "b": 9.249, "c": 5.447, "beta": 112.53}, "sites": [["Na", "2a", 0, 0, 0], ["Na", "2b", 0, 0.4876, 0.5], ["Li", "2a", 0, 0.3247, 0], ["Li", "2a", 0, 0.6689, 0], ["Ni", "2b", 0, 0.1541, 0.5], ["Te", "2b", 0, 0.8203, 0.5], ["O", "4c", 0.2146, 0.8044, 0.283], ["O", "4c", 0.2204, 0.9746, 0.7215], ["O", "4c", 0.2487, 0.1813, 0.2685]], "relaxed_in": "r²SCAN+U (U = 2.4 eV on Ni)", "before_relaxation": {"source": "a calculated one from the Open Quantum Materials Database", "space_group": "C2", "cell": {"a": 5.334, "b": 9.197, "c": 5.37, "beta": 112.07}, "sites": [["Na", "2a", 0, 0, 0], ["Na", "2b", 0, 0.4886, 0.5], ["Li", "2a", 0, 0.3264, 0], ["Li", "2a", 0, 0.6603, 0], ["Ni", "2b", 0, 0.1552, 0.5], ["Te", "2b", 0, 0.8209, 0.5], ["O", "4c", 0.2194, 0.8047, 0.2789], ["O", "4c", 0.2229, 0.9778, 0.725], ["O", "4c", 0.2484, 0.1806, 0.2637]]}}, "notes_on_the_results": {"notes": ["The lowest orders that were compared lie within 1 meV per magnetic atom of each other, so in this method the crystal would order only below about 10 K, if at all, unless other pairs of spins couple more strongly.", "Through its 6 O, Na1 shares edges with 2 Na, 6 Li, 2 Ni and 2 Te, and corners with 2 Na (Na–O–Na 167°), 2 Ni and 2 Te. Through its 6 O, Na2 shares edges with 2 Na, 4 Li, 3 Ni and 3 Te, and corners with 2 Na (Na–O–Na 167°) and 4 Li. Through its 6 O, each Li shares edges with 5 Na, 3 Li, 2 Ni and 2 Te, and corners with 2 Na, 2 Ni and 2 Te. Through its 6 O, Ni shares edges with 5 Na, 4 Li and 3 Te, and corners with 2 Na and 4 Li. Through its 6 O, Te shares edges with 5 Na, 4 Li and 3 Ni, and corners with 2 Na and 4 Li.", "The formation energy is relative to bcc Na, bcc Li, Ni's fitted energy, trigonal Te and O₂'s fitted energy.", "Occupations of the d shells' natural orbitals, out of 1 for each spin, with U = 2.4 eV on Ni: Ni, majority 1.00 × 5 and minority 1.00 × 2, 0.99, 0.15, 0.14."]}, "run_times": {"relaxation_and_ground_state": ["The learned potential PET-OMat, first guess at the structure, which DFT may not use (12 atoms): 9 s on 4 vCPUs (AMD EPYC).", "r²SCAN+U single point, 7 runs: from 5 s (12 atoms, 60 k-points, light settings) to 27 s (12 atoms, 84 k-points, spin-polarised) on 4 vCPUs, summing to 2.3 min.", "r²SCAN+U single point, 4 runs (spin-polarised): from 8 s (24 atoms, 32 k-points, light settings) to 57 s (24 atoms, 144 k-points) on 16 vCPUs (Intel Xeon), summing to 90 s.", "r²SCAN+U relaxation (12 atoms, 84 k-points, spin-polarised, 6 steps): 10 s on 16 vCPUs (AMD EPYC).", "r²SCAN+U single point with band energies, 3 runs (24 atoms, spin-polarised): from 18 s (32 k-points, bands at 14 k-points) to 1.7 min (144 k-points, bands at 142 k-points) on 16 vCPUs (Intel Xeon), summing to 2.6 min.", "r²SCAN+U+SOC single point with band energies (24 atoms, 32 k-points, bands at 14 k-points): 40 s on 16 vCPUs (Intel Xeon).", "Together these used 89 vCPU-minutes."]}}